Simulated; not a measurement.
{"formula": "Sc3Ni4B4C3", "space_group": "I4/mmm", "property": "relaxed structure and formation energy", "method": {"name": "r²SCAN", "program": "dft", "known_error": "On alloys and other crystals with few anions or none in our tests, it missed measured formation enthalpies by 0.05 eV per atom and volumes by 1.5% on average. Its competing phases and elements may have used any of our builds. Put on one zero, their energies agreed within 0.13 meV per atom in nine of ten, but about one magnetic run in fifty ended in another state."}, "notes": ["A learned potential took the relaxation's first steps, and DFT finished it. No distortion of lower symmetry was looked for, except any that an order of spins or orbitals brings, so the crystal may be unstable against one.", "The hull is built from a list of measured and predicted phases of these elements, in the same method. Most of those were relaxed by a learned potential and then loosely by DFT, which in a few left the potential's cell as it was.", "In our tests the cohesive energies of 22 transition metals missed by 0.4 eV per atom on average, and a compound carries its elements' errors in proportion.", "The states at the Fermi level are averaged over about 0.1 eV.", "A label such as Sc1 counts that element's sites, in the structure's order.", "Our list of phases has no other structure of this formula, so none was compared."], "structure": {"cell": {"a": 3.364, "c": 25.582}, "sites": [["Sc", "2a", 0, 0, 0], ["Sc", "4e", 0, 0, 0.2946], ["Ni", "8g", 0, 0.5, 0.1028], ["B", "4e", 0, 0, 0.1498], ["B", "4e", 0, 0, 0.442], ["C", "2b", 0, 0, 0.5], ["C", "4e", 0, 0, 0.2076]], "relaxed_in": "r²SCAN", "before_relaxation": {"source": "a calculated one, made by putting other elements into a structure from the Materials Project or the Crystallography Open Database and relaxing it with the learned potential PET-OMat", "space_group": "I4/mmm", "cell": {"a": 3.39, "c": 25.536}, "sites": [["Sc", "2a", 0, 0, 0], ["Sc", "4e", 0, 0, 0.2949], ["Ni", "8g", 0, 0.5, 0.1032], ["B", "4e", 0, 0, 0.15], ["B", "4e", 0, 0, 0.4417], ["C", "2b", 0, 0, 0.5], ["C", "4e", 0, 0, 0.2081]]}}, "values": {"formation_energy_eV_per_atom": -0.595, "energy_above_hull_meV_per_atom": 0, "cohesive_energy_eV_per_atom": 6.19, "band_gap_eV": 0.0, "states_at_fermi_level_per_eV_per_atom": 0.2, "unenhanced_sommerfeld_coefficient_mJ_per_K2_per_mol_of_atoms": 0.48, "density_g_per_cm3": 5.15, "volume_Å3_per_atom": 10.34, "magnetic_order": "none", "dimensions_of_bonding": 3, "is_polar": false, "nearest_neighbours_Å": {"B–C": 1.48, "Ni–B": 2.04, "Sc–C": 2.22}, "neighbours": {"Sc1": "4 C at 2.38 Å, 8 B at 2.80 Å, 8 Ni at 3.12 Å and 4 Sc at 3.36 Å", "Sc2": "5 C (1 at 2.22 and 4 at 2.38 Å), 4 B at 2.77 Å, 4 Ni at 3.12 Å and 8 Sc (4 at 3.29 and 4 at 3.36 Å)", "Ni": "4 B (2 at 2.04 and 2 at 2.07 Å), 4 Ni at 2.38 Å and 4 Sc at 3.12 Å [NiB₄ tetrahedron]", "B1": "1 C at 1.48 Å and 4 Ni at 2.07 Å", "B2": "1 C at 1.48 Å, 4 Ni at 2.04 Å and 4 Sc at 2.80 Å", "C1": "2 B at 1.48 Å (180° apart) and 4 Sc at 2.38 Å", "C2": "1 B at 1.48 Å and 5 Sc (1 at 2.22 and 4 at 2.38 Å)"}, "lowest_mixture_of_other_formulas": [{"formula": "ScNiBC", "space_group": "P4/nmm", "share_of_atoms": 0.571, "formation_energy_eV_per_atom": -0.635, "structure_is_from": "Alexandria"}, {"formula": "ScNi2B2C", "space_group": "I4/mmm", "share_of_atoms": 0.429, "formation_energy_eV_per_atom": -0.536, "structure_is_from": "our own calculations"}], "energy_above_that_mixture_meV_per_atom": -3}, "notes_on_the_results": {"notes": ["Through its 4 C, Sc1 shares edges with 4 Sc, and corners with 4 Sc (Sc–C–Sc 180°). Through its 5 C, Sc2 shares edges with 8 Sc, and corners with 4 Sc (Sc–C–Sc 177°). That count leaves out Ni and B.", "The formation energy is relative to hcp Sc (ferromagnetic in r²SCAN, unlike the real metal; the moments lower that metal by about 40 meV per Sc atom), ferromagnetic fcc Ni, α-rhombohedral B and graphite.", "The relaxed crystal is itself among the listed phases, one from our own calculations.", "No lower state came from starting with parallel spins."]}, "run_times": {"relaxation_and_ground_state": ["The learned potential PET-OMat, first guess at the structure, which DFT may not use (14 atoms): 13 s on 4 vCPUs (AMD EPYC).", "r²SCAN single point, 5 runs (14 atoms): from 8 s (256 k-points, light settings) to 15 s (675 k-points) on 4 vCPUs (AMD EPYC), summing to 63 s.", "r²SCAN relaxation (14 atoms, 256 k-points, 5 steps): 9 s on 16 vCPUs (AMD EPYC).", "r²SCAN single point with band energies (14 atoms, 288 k-points, bands at 157 k-points): 9 s on 16 vCPUs (AMD EPYC).", "Together these used 9.9 vCPU-minutes."]}}